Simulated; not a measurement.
{"formula": "Ba2Cu2Cm2Ti2O11", "space_group": "P4/mmm", "property": "relaxed structure and formation energy", "method": {"name": "r²SCAN", "program": "dft", "known_error": "On compounds of Pa to Cm in our tests, with or without rVV10, it missed over 50 measured formation enthalpies by 0.07 to 0.08 eV per atom and 147 volumes by 2.2% on average."}, "notes": ["DFT took every step of the relaxation. No distortion of lower symmetry was looked for, except any that an order of spins or orbitals brings, so the crystal may be unstable against one.", "The values with spin–orbit coupling rest on a further run, with no atom moved and the spins started along c. All the others leave it out. With Pa to Cm we haven't tested the coupling's effect on the formation energy against measurement, and it can differ much between functionals and between programs.", "The hull is built from a list of measured and predicted phases of these elements, in the same method. Most of those were relaxed by a learned potential and then loosely by DFT, which in a few left the potential's cell as it was.", "In our tests the cohesive energies of 22 transition metals missed by 0.4 eV per atom on average, and a compound carries its elements' errors in proportion.", "In our tests the cohesive energies of Th to Cm missed by up to 1 eV per atom.", "The density takes Cm's mass number as 247.", "A label such as Cm1 counts that element's sites, in the structure's order.", "Our list of phases has no other structure of this formula, so none was compared.", "Nearly all the compounds of Cm from which the hull is built are copies of like elements' compounds, so a missing competing phase is likelier than usual.", "r²SCAN binds monovalent Cu in oxides too weakly against divalent Cu and the metal, by about 0.1 eV for each Cu atom in our test against measurement. So it makes Cu₂O unstable against CuO and Cu, though the real one is stable.", "Curium has no stable isotope, so this crystal is radioactive.", "Its gap is called direct or indirect in the zone of the magnetic cell, which is twice as large as the crystal's primitive cell and folds its bands.", "Its band edges weren't searched for again with spin–orbit coupling, so its gap with that may be too wide. Its two gaps alone don't show whether spin–orbit coupling has inverted the bands.", "With spin–orbit coupling a gap in r²SCAN is usually too narrow, unless the bands are inverted, so it needn't be nearer the real one than the gap without.", "r²SCAN can choose the wrong magnetic order, or give one to a crystal that really has none."], "caution": "Some of these results are doubtful; see the notes after them.", "structure": {"cell": {"a": 3.9, "c": 15.814}, "sites": [["Ba", "2g", 0, 0, 0.2667], ["Cu", "2h", 0.5, 0.5, 0.3945], ["Cm", "1a", 0, 0, 0], ["Cm", "1b", 0, 0, 0.5], ["Ti", "2h", 0.5, 0.5, 0.1262], ["O", "1c", 0.5, 0.5, 0], ["O", "2h", 0.5, 0.5, 0.2429], ["O", "4i", 0, 0.5, 0.1131], ["O", "4i", 0, 0.5, 0.4044]], "relaxed_in": "r²SCAN", "before_relaxation": {"source": "a guess, made by putting other elements into another crystal's structure, with its cell estimated from like compounds, by learned potentials and a fit to DFT's volumes", "space_group": "P4/mmm", "cell": {"a": 3.878, "c": 15.974}, "sites": [["Ba", "2g", 0, 0, 0.2659], ["Cu", "2h", 0.5, 0.5, 0.3961], ["Cm", "1a", 0, 0, 0], ["Cm", "1b", 0, 0, 0.5], ["Ti", "2h", 0.5, 0.5, 0.1233], ["O", "1c", 0.5, 0.5, 0], ["O", "2h", 0.5, 0.5, 0.2393], ["O", "4i", 0, 0.5, 0.1093], ["O", "4i", 0, 0.5, 0.4068]]}}, "values": {"formation_energy_eV_per_atom": -2.868, "energy_above_hull_meV_per_atom": 13, "cohesive_energy_eV_per_atom": 6.03, "band_gap_eV": 0.34, "gap_is_direct": false, "least_direct_gap_eV": 0.6, "density_g_per_cm3": 8.06, "volume_Å3_per_atom": 12.66, "magnetic_order": "antiferromagnetic", "kind_of_order_is_decided_in_this_method": true, "net_moment_μB_per_formula_unit": 0.0, "formation_energy_with_spin_orbit_eV_per_atom": -2.858, "band_gap_with_spin_orbit_eV": 0.1, "dimensions_of_bonding": 3, "is_polar": false, "nearest_neighbours_Å": {"Ti–O": 1.84, "Cu–O": 1.96, "Cm–O": 2.47, "Ba–O": 2.78}, "neighbours": {"Ba": "12 O (4 at 2.78, 4 at 2.92 and 4 at 3.11 Å) [BaO₁₂ cuboctahedron]", "Cu": "5 O (4 at 1.96 and 1 at 2.40 Å) [CuO₅ square pyramid]", "Cm1": "12 O (8 at 2.65 and 4 at 2.76 Å) [CmO₁₂ cuboctahedron]", "Cm2": "8 O at 2.47 Å [CmO₈ cube]", "Ti": "6 O (1 at 1.84, 4 at 1.96 and 1 at 2.00 Å) [TiO₆ octahedron, angles 84 to 96°]", "O1": "2 Ti at 2.00 Å (180° apart) and 4 Cm at 2.76 Å", "O2": "1 Ti at 1.84 Å, 1 Cu at 2.40 Å (Ti–O–Cu 180°) and 4 Ba at 2.78 Å", "O3": "2 Ti at 1.96 Å (168° apart), 2 Cm at 2.65 Å and 2 Ba at 3.11 Å", "O4": "2 Cu at 1.96 Å (171° apart), 2 Cm at 2.47 Å and 2 Ba at 2.92 Å"}, "shortest_distances_of_other_pairs_Å": {"Cu–Cm": 3.22, "Cu–Cu": 3.34, "Cm–Ti": 3.4, "Ba–Cu": 3.42, "Ba–Ti": 3.54, "Ba–Cm": 3.69, "Ba–Ba": 3.9, "Cm–Cm": 3.9, "Ti–Ti": 3.9}, "lowest_mixture_of_other_formulas": [{"formula": "BaTiO3", "space_group": "R3m", "share_of_atoms": 0.526, "formation_energy_eV_per_atom": -3.408, "structure_is_from": "the Materials Project"}, {"formula": "CuCm2O4", "space_group": "I4/mmm", "share_of_atoms": 0.368, "formation_energy_eV_per_atom": -2.732, "structure_is_by_analogy": true}, {"formula": "CuO", "space_group": "C2/c", "share_of_atoms": 0.105, "formation_energy_eV_per_atom": -0.771, "structure_is_from": "the Materials Project"}], "energy_above_that_mixture_meV_per_atom": 13}, "notes_on_the_results": {"notes": ["Through its 12 O, Ba shares faces with 4 Ba, 4 Cu, 2 Cm and 4 Ti, and corners with 4 Ba and 8 Cm. Through its 5 O, Cu shares faces with 4 Ba, edges with 4 Cm, and corners with 4 Cu (Cu–O–Cu 171°) and 1 Ti. Through its 12 O, Cm1 shares faces with 2 Ba, 4 Cm and 8 Ti, and corners with 8 Ba and 4 Cm. Through its 8 O, Cm2 shares faces with 2 Ba, edges with 8 Cu and 4 Cm, and corners with 8 Ba. Through its 6 O, Ti shares faces with 4 Ba and 4 Cm, and corners with 1 Cu and 5 Ti (Ti–O–Ti 168 to 180°).", "The formation energy is relative to bcc Ba, fcc Cu, antiferromagnetic distorted double hcp Cm, ω-Ti (lower in r²SCAN than its usual form) and O₂ molecules.", "The relaxed crystal is itself among the listed phases, one built by analogy with a form of Ba₂Sm₂Cu₂Ti₂O₁₁.", "Without a U, the gap in r²SCAN of a compound with moments on an open d shell can be several times too narrow."]}, "run_times": {"relaxation_and_ground_state": ["r²SCAN single point, 9 runs (19 atoms, spin-polarised): from 49 s (32 k-points) to 2.3 min (144 k-points, light settings) on 4 vCPUs (Intel Xeon), summing to 16 min.", "r²SCAN single point, 5 runs (spin-polarised): from 64 s (19 atoms, 392 k-points) to 6.0 min (38 atoms, 196 k-points) on 16 vCPUs (Intel Xeon), summing to 12 min.", "r²SCAN relaxation, 2 runs (19 atoms, 196 k-points, spin-polarised): 2.4 min (9 steps) and 2.5 min (7 steps) on 16 vCPUs (Intel Xeon).", "r²SCAN single point with band energies, 3 runs (38 atoms, spin-polarised): from 3.2 min (32 k-points, bands at 11 k-points) to 9.3 min (196 k-points, bands at 41 k-points) on 16 vCPUs (Intel Xeon), summing to 19 min.", "r²SCAN+SOC single point with band energies (38 atoms, 32 k-points, bands at 11 k-points): 13 min on 16 vCPUs (Intel Xeon).", "Together these used 14 vCPU-hours."]}}